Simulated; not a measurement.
{"step": "MoO2Br2* → MoO2Br* + Br*", "face": "Mo(111)", "about": "Part of a network of reactions for the thermal atomic layer deposition of Mo on itself. The slab was cut from the crystal at rev-vdW-DF2's lattice (a = 3.149 Å), and is 9.7 Å thick, with its lowest 50% of atoms held. In rev-vdW-DF2 its surface energy is 8% above that of the lowest face that was tried, (110). In rev-vdW-DF2's tests of this slab with Cl, CO and an adatom, a finer k-mesh than the energies' moved an energy of adsorption by up to 0.03 eV (1.5%), a wider cell (where the site was the same) by 0.010 eV (0.6%), and more held layers by 0.06 eV (3.7%), where the percentages are of those energies' mean size.", "method": "Plane-wave PAW DFT in our DFT code. rev-vdW-DF2 made the structures and vibrations, from starts that learned potentials proposed, and r²SCAN+rVV10, optB88-vdW and RPBE are single points on those structures. optB88-vdW is close kin to rev-vdW-DF2, so their agreement shows little, and RPBE has no dispersion, so it binds large fragments too weakly. A star marks what is adsorbed. Each fragment is alone in its cell on a clean face, where a film that grows is crowded and rough. Energies are electronic, with no zero-point energy unless they say so. The slab is Mo84, with its lowest 42 atoms held, in a cell of 1.20 nm² by 25 Å, with a dipole correction. Its k-mesh is 2×2 shifted for structures and 3×3 shifted for energies, which are extrapolated from a Gaussian smearing of 0.2 eV. Each energy had a search for lower electronic states. rev-vdW-DF2's also tested for a magnet, and the other methods have spin only where it found one. Wavenumbers are with the slab held still, so by the reduced mass the stretch of a bond to one of its atoms is too low, by up to about half where that atom is much the lighter. Reactants and products are each at their lowest found, and apart, from runs that aren't among those timed here. For a metal complex that any cycle doses, a whole silane, H2, O2, O3 and N2O, that is only among the forms in which it lands from the gas. Free molecules and solids were relaxed in rev-vdW-DF2 too, in cells and meshes of their own, and each method has one cutoff for them and the slab. Atoms count as bonded within 1.22 times the sum of their covalent radii plus 0.1 Å, and hollows of different stacking aren't told apart.", "search": "The learned potential PET-MAD began 18 scans and 40 guesses with the bonds half made, and refined the lowest, which it also tried at 24 other places. Another learned potential climbed from 32 copies of the lowest tops. DFT tried 1 of the lowest paths, and a lower one may exist. Moves between sites and conformers are taken to be faster than the step. One calculator jumped between all these structures, which is the likely cause of any warning on its trajectory's energy.", "known_errors": ["Against 15 barriers of small molecules on Ru, Rh, Ir and NiAl, derived from measurements (three are those of functionals that match molecular beams, one of them RPBE), the mean absolute error was 0.41 eV (46% of the mean size) in rev-vdW-DF2, 0.50 (55%) in r²SCAN+rVV10, 0.35 (39%) in optB88-vdW and 0.16 (18%) in RPBE. On average rev-vdW-DF2 put the 7 from the gas 0.56 eV (77%) too low, the 5 splittings on the surface 0.29 eV (31%) too low and the 3 recombinations 0.28 eV (22%) too high. In rev-vdW-DF2, 29 differences between them of over 0.2 eV (0.87 on average) were 58% off, and 86% had the right sign. So rev-vdW-DF2 missed our pass mark (0.2 eV and 25%, with differences under 50% off and 85% right in sign). RPBE met it. Trends between faces are barely tested. No measured case had a halogen, a precursor or a large ligand, or was on Mo or a silicide.", "In all 26 whole reactions that were checked against tabulated enthalpies (of metal halides, carbonyls and RuO₄), all four methods put the way from the gaseous precursor to the film too far uphill, by a mean 1.6 to 1.9 eV a molecule (47% to 57% of the mean size). Their spread doesn't show this error, and how it's shared among the steps is unknown.", "A random 162 steps were searched again on PET-MAD alone, about three times as hard and from another seed. In rev-vdW-DF2 its top was over 0.1 eV lower (about 14% of a typical barrier) in 24, and that much higher in 11. Only 10 of the lower ones were converged saddles that lead to the products, and those were at most 0.5 eV lower.", "As a test of the program alone, VASP made r²SCAN+rVV10 single points on the same structures for 1099 steps of smaller fragments without spin. Its barriers differed from our DFT code's by a mean 0.004 eV (0.6% of their mean size), and by at most 0.03."], "outcome": "The top is a saddle that was converged on DFT's forces, with a negative curvature along its mode. DFT relaxations from its two sides gave the structures before and after it. Those could stop at 0.05 eV/Å, so either may be a shelf and no true minimum.", "top_above_the_reactants_eV": {"rev-vdW-DF2": 0.07, "r²SCAN+rVV10": 0.08, "optB88-vdW": 0.06, "RPBE": 0.04, "range": "0.04 eV, of values near zero (0.02 eV without RPBE)"}, "top_above_the_free_molecule_eV": {"rev-vdW-DF2": -6.39, "r²SCAN+rVV10": -7.07, "optB88-vdW": -6.28, "RPBE": -4.49, "range": "2.58 eV, 43% of their mean size (0.79 eV without RPBE)", "signs": "agree"}, "reaction_energy_eV": {"rev-vdW-DF2": -0.59, "r²SCAN+rVV10": -0.67, "optB88-vdW": -0.64, "RPBE": -0.69, "range": "0.10 eV, 15% of their mean size (0.08 eV without RPBE)", "signs": "agree"}, "rates": {"about": "By transition-state theory, at kT/h over the highest in free energy of the top and the two sides, with no tunnelling, diffusion or count of equivalent paths. Where two fragments meet, a constant is per site, and is to be multiplied by both coverages. The adsorbate's atoms vibrate harmonically on a rigid slab, with imaginary modes and those under 50 cm⁻¹ raised to that, which understates the entropy of what is loosely bound.", "°C": [200, 300, 400], "forward": {"rev-vdW-DF2_zero_point_change_to_the_top_eV": -0.01, "rev-vdW-DF2_prefactor_over_the_top_at_300_°C_per_s": "2.4e+12", "log10_rate_constant_per_s": {"rev-vdW-DF2": [11.7, 11.8, 11.9], "r²SCAN+rVV10": [11.6, 11.7, 11.8], "optB88-vdW": [11.8, 11.9, 12.0], "RPBE": [12.0, 12.1, 12.1], "range": [0.4, 0.4, 0.3], "range_without_RPBE": [0.2, 0.2, 0.2]}}, "backward": {"rev-vdW-DF2_zero_point_change_to_the_top_eV": 0.0, "rev-vdW-DF2_prefactor_over_the_top_at_300_°C_per_s": "1.2e+12", "log10_rate_constant_per_s": {"rev-vdW-DF2": [5.1, 6.3, 7.2], "r²SCAN+rVV10": [4.1, 5.5, 6.5], "optB88-vdW": [4.7, 6.0, 6.9], "RPBE": [4.3, 5.7, 6.6], "range": [1.0, 0.8, 0.7], "range_without_RPBE": [1.0, 0.8, 0.7]}}, "from_the_gas": {"about": "Of an ideal gas that is trapped at every collision, and then either leaves or takes this step, on 15 sites a nm².", "collisions_per_site_and_s_at_10_Pa": [4800.0, 4300.0, 4000.0], "log10_chance_per_collision": {"rev-vdW-DF2": [0.0, 0.0, 0.0], "r²SCAN+rVV10": [0.0, 0.0, 0.0], "optB88-vdW": [0.0, 0.0, 0.0], "RPBE": [0.0, 0.0, 0.0], "range": [0.0, 0.0, 0.0], "range_without_RPBE": [0.0, 0.0, 0.0]}}}, "in_rev-vdW-DF2": {"apart": {"MoO2Br2*": "Mo to 7 Mo; Br to 2 Mo (×2); O to 1 Mo; O to 2 Mo", "MoO2Br*": "Mo to 7 Mo; Br to 1 Mo; O to 2 Mo (×2)", "Br*": "Br to 3 Mo"}, "along_the_path": {"before": {"eV_against_the_top_on_the_structures_mesh": -0.06, "parting_Mo1–Br2_Å": 2.74, "bonded": "Mo to 7 Mo; Br to 2 Mo (×2); O to 1 Mo; O to 2 Mo"}, "top": {"eV_against_the_top_on_the_structures_mesh": 0.0, "parting_Mo1–Br2_Å": 3.21, "bonded": "Mo to 7 Mo; Br to 3 Mo; Br to 2 Mo; O to 1 Mo; O to 2 Mo"}, "after": {"eV_against_the_top_on_the_structures_mesh": -0.01, "parting_Mo1–Br2_Å": 3.48, "bonded": "Mo to 7 Mo; Br to 3 Mo; Br to 2 Mo; O to 1 Mo; O to 2 Mo"}}, "at_the_top": {"bonds_to_the_slab_Å": {"Mo1–Mo(s)": [2.58, 2.67, 2.86, 2.97, 3.0, 3.01, 3.28], "Br2–Mo(s)": [2.66, 2.8, 3.0], "Br3–Mo(s)": [2.65, 2.72], "O4–Mo(s)": [1.85], "O5–Mo(s)": [2.0, 2.13]}, "own_bonds_Å": {"Mo1–Br3": 2.71, "Mo1–O4": 2.03, "Mo1–O5": 1.99}, "bader_charge_e": -2.12, "bader_charges_e": {"Mo1": 0.92, "Br2": -0.54, "Br3": -0.49, "O4": -0.95, "O5": -1.06}, "work_function_eV": {"clean": 4.27, "with_it": 4.55}, "d_band_centre_of_the_bonded_atoms_when_clean_eV": -0.16, "largest_move_of_a_slab_atom_Å": 0.26, "wavenumbers_cm-1": "39i 62 71 96 123 138 145 161 180 252 294 367 469 512 653", "structure_Å": "Mo1 0.00 0.00 1.06; Br2 1.55 -2.69 1.90; Br3 2.30 1.13 1.94; O4 -0.69 1.71 1.92; O5 -1.89 -0.61 1.24; Mo(s) 0.03 -0.17 -1.51; Mo(s) 1.72 1.77 -0.64; Mo(s) -2.50 0.31 -0.59; Mo(s) 0.85 -2.65 -0.67; Mo(s) -0.89 2.37 0.21; Mo(s) 2.59 -0.78 0.13; Mo(s) -1.70 -2.22 0.06; Mo(s) 1.70 -5.06 0.06"}}, "doubts": ["Some of these results are doubtful; see the notes after them."], "notes_on_the_results": {"doubts": ["On PET-MAD the molecule broke as it landed in 107 of 112 tries, so it probably also has a faster way to split than this one."]}, "run_times": ["a search for a fragment's poses with the learned potential PET-MAD (89 atoms): 1,003 s on 16 vCPUs (AMD EPYC).", "a search for a step's saddles with the learned potential PET-MAD (89 atoms): 1,050 s on 16 vCPUs (Intel Xeon).", "rev-vdW-DF2 search for a saddle and its ends in our DFT code, with the learned potential PET-MAD choosing the steps (89 atoms): 520 s on 16 vCPUs (AMD EPYC).", "rev-vdW-DF2 relaxation of a slab in our DFT code (84 atoms): 71 s on 16 vCPUs (Intel Xeon).", "rev-vdW-DF2 single point on a slab in our DFT code, with a search for lower electronic states, 3 runs (84 to 89 atoms): 55 to 1,626 s each on 16 vCPUs (AMD EPYC, Intel Xeon).", "r²SCAN+rVV10 single point on a slab in our DFT code, with a search for lower electronic states, 2 runs (84 to 89 atoms): 183 to 746 s each on 16 vCPUs (AMD EPYC, Intel Xeon).", "optB88-vdW single point on a slab in our DFT code, with a search for lower electronic states, 2 runs (84 to 89 atoms): 81 to 84 s each on 16 vCPUs (AMD EPYC, Intel Xeon).", "RPBE single point on a slab in our DFT code, with a search for lower electronic states, 2 runs (84 to 89 atoms): 71 to 168 s each on 16 vCPUs (AMD EPYC, Intel Xeon).", "searches for saddles and their ends with a learned potential, and not DFT (89 atoms): 28 s on one shared H100.", "rev-vdW-DF2 force constants of an adsorbate by finite differences in our DFT code (89 atoms): 1,471 s on 16 vCPUs (Intel Xeon)."]}